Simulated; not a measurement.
{"subject": "Segregation of Al in place of Sc to the coincidence interface of Al3Sc(111) with Ti(0001)", "series": ["Guests in place of Sc at the coincidence interface of Al3Sc(111) with Ti(0001), in which the guest changes", "Al in place of Sc at the interfaces of Al3Sc (L12), in which the other material or the faces that meet changes"], "method": "Plane-wave PAW r²SCAN, at a cutoff of 360 eV, with no spin–orbit coupling, zero-point energy or entropy. The periodic cell has 120 sites and one guest for every 0.87 nm² of the interface, 10.0 Å from its images. Its size is fixed, and its second interface, whose atoms are held, is 14.2 Å away across the Al3Sc. The learned potential PET-MAD proposed forms at the interface from 20 starts. r²SCAN relaxed 2 of those forms, mostly the likeliest to be lowest. The perfect crystal, in a cell of 108 sites, was searched likewise. A guest beside a vacancy wasn't tried, and a large one may lie lower there. Nor was it tried on the sites of the Ti or inside that, where it may lie lower. Relaxations ran to 0.015 eV/Å, looser than the program's default, on 4 k-points with a Gaussian smearing of 0.25 eV. Each energy is a single point on 27 k-points, at a smearing of 0.15 eV, with a search for lower electronic states, extrapolated to no smearing. In those the program solves a few k-points and interpolates to the rest, which isn't its default, and the search's trials take a coarser mesh. The other cells' meshes are about as dense. The other methods are such single points on r²SCAN's lowest structures, scaled to their own volume of Al3Sc: PBEsol (330 eV, lengths × 0.9961) and RPBE (330 eV, lengths × 1.0128). Neighbours are an element's atoms up to 1.25 times as far as its nearest. A Bader charge is left out where the program warned that the basins are ill-defined. A segregation energy is a form's energy less that of the guest's lowest form in the perfect crystal, so a negative one means that the interface binds it. Whether the guest would dissolve or precipitate isn't tested.", "known_errors": "In our tests on 6 cases at interfaces, twice the area moved the lowest segregation energy by 0.04 eV on average (8% of the mean size, and at most 0.11 eV), and the change in the work of separation by 0.07 eV on average (8% of the mean size, and at most 0.18 eV). Harder searches on other potentials found a form over 0.05 eV lower, in the bulk or at the interface, in none of 20 random cases, and on the faces in 4 of 20. None of those tests had a compound wire or SiO2. ", "lab_check": "Too few measurements could be compared to pass or fail our segregation energies at interfaces. Against the only one, a loosely measured enthalpy at Al's interface with Al₂O₃, r²SCAN bound the guest too weakly, by 57% of the measured size.", "clean_interface": {"method": "r²SCAN", "surface_cells_of_wire_and_partner": [1, 4], "angle_between_their_shortest_lattice_vectors_deg": 0.0, "wire_strain_percent": 0, "partner_principal_strains_percent": [-1.6, -1.6], "wire_thickness_A": 14.2, "partner_thickness_A": 9.5, "wire_atoms_in_a_full_layer": 12, "wire_atoms_added_at_the_interface": 0, "wires_outer_layers": [{"atoms": 12, "spacing_from_the_partners_first_layer_A": 2.37}], "pairs_across_the_interface": {"Al-Ti": {"shortest_A": 2.79, "within_3.37_A": {"pairs_per_nm2": 31.1, "mean_A": 2.86}}, "Sc-Ti": {"shortest_A": 3.02, "within_3.96_A": {"pairs_per_nm2": 10.4, "mean_A": 3.02}}}, "work_of_separation_J_m2": 3.39, "work_of_parting_one_layer_within_the_wire_J_m2": 2.6, "found_by": "learned potentials' searches over translations and the number of the wire's formula units, with the lowest forms relaxed in r²SCAN. The orientation and termination were chosen, and the interface was kept sharp."}, "in_the_perfect_crystal": [{"form": "in place of Sc", "r²SCAN": {"site_without_the_guest": {"neighbours": "12 Al at a mean 2.89 Å", "Voronoi_volume_A3": 17.1}, "guest_to_neighbours_A": {"Al": [2.84, 2.84, 2.84, 2.84, 2.84, 2.84, 2.84, 2.84, 2.84, 2.84, 2.84, 2.85]}, "guest_Voronoi_volume_A3": 16.2, "largest_move_of_the_host_A": 0.05, "guest_Bader_charge_e": 0.2, "guest_Hirshfeld_moment_muB": 0.0}, "PBEsol": {"guest_Hirshfeld_moment_muB": 0.0}, "RPBE": {"guest_Hirshfeld_moment_muB": 0.0}}], "at_the_interface": [{"form": "in place of Sc, 1.3 Å from the plane", "such_places_per_nm2": 3.46, "r²SCAN": {"site_without_the_guest": {"neighbours": "9 Al at a mean 2.87 Å and 3 Ti at a mean 3.02 Å", "Voronoi_volume_A3": 17.4}, "guest_to_neighbours_A": {"Ti": [2.81, 2.81, 2.82], "Al": [2.85, 2.85, 2.85, 2.85, 2.86, 2.86, 2.87, 2.87, 2.87]}, "guest_Voronoi_volume_A3": 16.3, "largest_move_of_the_host_A": 0.11, "guest_Hirshfeld_moment_muB": 0.0, "segregation_energy_eV": -1.6}, "PBEsol": {"guest_Hirshfeld_moment_muB": 0.0}, "RPBE": {"guest_Hirshfeld_moment_muB": 0.0}}, {"form": "in place of Sc, 3.6 Å from the plane", "such_places_per_nm2": 3.46, "r²SCAN": {"site_without_the_guest": {"neighbours": "12 Al at a mean 2.91 Å", "Voronoi_volume_A3": 17.5}, "guest_to_neighbours_A": {"Al": [2.85, 2.85, 2.85, 2.85, 2.85, 2.85, 2.85, 2.85, 2.85, 2.94, 2.95, 2.95]}, "guest_Voronoi_volume_A3": 16.8, "largest_move_of_the_host_A": 0.07, "guest_Hirshfeld_moment_muB": 0.0, "segregation_energy_eV": 0.0}}], "lowest_form": {"segregation_energy_eV": {"r²SCAN": -1.6, "PBEsol": -1.45, "RPBE": -1.34}, "agreement": "The methods agree on the sign. In r²SCAN, PBEsol and RPBE the interface binds the guest. They span 0.26 eV, or 16% of the largest."}, "cohesion": {"method": "The cell is parted between its two materials by 13 Å of vacuum, with a dipole correction, and relaxed. The change in the work of separation is the guest's energy on the faces less that in its lowest form at the interface (Rice and Wang's measure), so a positive one strengthens it and a negative one embrittles it. This is ideal brittle parting, with no plasticity, and it matters only as far as the guest gathers there. r²SCAN relaxed 3 of the potential's forms on the faces. The two materials stay joined at the cell's second interface.", "lab_check": "This sort missed its lab check, of the sign of a guest's effect on adhesion. With the guest in the lowest form that counted on either face, r²SCAN (in some cases r²SCAN+rVV10) had the right sign in 12 of 13 cases where it lowers a measured adhesion, and in 6 of 11 where it raises one (3 of 11 before we found values on oxides' faces unsound, and stopped counting them). With the guest kept on the wire's face those were 9 of 13 and 9 of 11. Most of the measurements are loose, and a bare face can be far more reactive than a real one.", "doubts": ["Some of these results are doubtful; see the notes after them."], "with_the_guest_on_the_face_of_the_wire": {"form": "in place of Sc, in the outermost plane of the face of Al3Sc", "r²SCAN": {"site_without_the_guest": {"neighbours": "9 Al at a mean 2.88 Å"}, "guest_to_neighbours_A": {"Al": [2.86, 2.86, 2.86, 2.86, 2.87, 2.87, 2.95, 2.95, 2.95]}, "largest_move_of_the_host_A": 0.08, "guest_Bader_charge_e": 0.14, "guest_Hirshfeld_moment_muB": 0.0, "change_in_work_function_eV": -0.06, "segregation_energy_eV": -0.88}, "PBEsol": {"guest_Hirshfeld_moment_muB": 0.0}, "RPBE": {"guest_Hirshfeld_moment_muB": 0.0}, "change_in_work_of_separation_eV_per_guest": {"r²SCAN": 0.72, "PBEsol": 0.61, "RPBE": 0.7}, "at_this_coverage": {"r²SCAN": {"J_m2": 0.13, "percent_of_the_clean_work": 3.9}}, "agreement": "The methods agree on the sign. In r²SCAN, PBEsol and RPBE it raises the work of separation of the interface. They span 0.11 eV, or 15% of the largest."}, "with_the_guest_on_the_face_of_the_other_material": {"form": "1.9 Å beyond the outermost plane of the face of Ti, with one Sc site left empty on the other face", "r²SCAN": {"site_without_the_guest": {"neighbours": "9 Al at a mean 2.88 Å"}, "guest_to_neighbours_A": {"Ti": [2.39]}, "largest_move_of_the_host_A": 0.5, "guest_Hirshfeld_moment_muB": 0.19, "change_in_work_function_eV": 0.06, "segregation_energy_eV": -0.12}, "PBEsol": {"guest_Hirshfeld_moment_muB": 0.0}, "RPBE": {"guest_Hirshfeld_moment_muB": 0.05}, "change_in_work_of_separation_eV_per_guest": {"r²SCAN": 1.48, "PBEsol": 1.43, "RPBE": 1.45}, "at_this_coverage": {"r²SCAN": {"J_m2": 0.27, "percent_of_the_clean_work": 8.1}}, "agreement": "The methods agree on the sign. In r²SCAN, PBEsol and RPBE it raises the work of this parting, which isn't the easiest. They span 0.05 eV, or 3% of the largest."}, "notes_on_the_results": {"doubts": ["In r²SCAN, PBEsol and RPBE, on the faces, the cell without the guest is magnetic, and the guest can change its moments.", "The clean Al3Sc parts more easily within itself, so this isn't where the joint would break, and its own atoms may also gain by staying on the other face."]}}, "structure": {"about": "The lowest form at the interface, relaxed in r²SCAN, in Å, from the guest outwards. The interface is normal to z.", "cell": [[8.669, 5.005, 0.0], [-8.669, 5.005, 0.0], [-2.89, 1.668, 23.633]], "atoms": "Al 0.00 0.00 0.00; Ti 0.00 1.66 2.27; Ti 1.44 -0.83 2.27; Ti -1.44 -0.83 2.27; Al 1.41 2.47 -0.06; Al -1.41 2.47 -0.06; Al 2.85 -0.01 -0.06; Al -2.85 -0.01 -0.06; Al 1.44 -2.47 -0.06; Al -1.44 -2.47 -0.06; Al 1.42 -0.82 -2.36; Al 0.00 1.64 -2.36; Al -1.42 -0.82 -2.36; Ti 2.94 1.70 2.15; Ti -2.95 1.70 2.16; Ti 0.00 -3.40 2.16; Sc 0.00 -3.38 -2.49; Sc 2.93 1.69 -2.49; Sc -2.93 1.69 -2.49; Ti -1.47 0.85 4.51; Ti 1.47 0.85 4.51; Ti 0.00 -1.70 4.51; Al 0.00 4.91 -0.05; Al 4.25 -2.46 -0.05; Al -4.25 -2.46 -0.05; Ti 1.44 4.13 2.32; Ti -1.44 4.13 2.33; Ti 4.30 -0.82 2.33; Ti -4.31 -0.82 2.33; Ti -2.86 -3.32 2.32; Al 1.43 4.14 -2.44; Al 2.87 -3.31 -2.43; Al -2.87 -3.31 -2.43; Al -4.30 -0.83 -2.43; Al 4.30 -0.83 -2.44; Al 1.44 0.83 -4.82; Al -1.45 0.83 -4.82; Al 0.00 -1.67 -4.82; Ti 2.87 -1.66 4.64; Ti -2.87 -1.66 4.64; Ti 0.00 3.32 4.64; Sc -5.78 0.00 -0.17; Sc 5.78 0.00 -0.16; Sc 2.88 -1.66 -4.81; Sc 0.00 3.33 -4.81; Sc -2.89 -1.66 -4.81; Ti 4.32 0.85 4.56; Ti 2.90 3.32 4.56; Ti -2.90 3.32 4.56; Ti -4.33 0.85 4.56; Ti -1.43 -4.17 4.56; Ti -5.81 1.68 2.32; Al 2.89 3.33 -4.84; Al 4.33 0.84 -4.84; Al 1.44 -4.17 -4.84; Al -4.33 0.84 -4.84; Al -1.44 -4.17 -4.84; Sc 0.00 0.00 -7.20; Ti 0.00 1.69 7.01; Ti -1.47 -0.85 7.01; Ti 1.47 -0.85 7.01; Ti 2.88 1.66 6.91; Ti -2.89 1.66 6.91; Ti 0.00 -3.33 6.91; Al 7.24 -0.87 -2.43; Al 5.78 -1.67 -4.84; Al 2.89 0.00 -7.20; Al 1.44 -2.50 -7.20; Al 1.45 2.50 -7.20; Al -1.45 2.50 -7.20; Al -1.44 -2.51 -7.20; Al -2.89 0.00 -7.20; Ti 1.42 4.15 7.02; Ti 4.31 -0.85 7.02; Ti -1.42 4.15 7.02; Ti -2.89 -3.31 7.02; Ti -4.31 -0.85 7.02; Ti -7.25 0.83 4.56; Al 4.33 2.50 -7.20; Al 0.00 -5.00 -7.20; Al 4.34 -2.51 -7.20; Sc 5.78 0.00 -7.22; Sc -5.78 0.00 -7.22; Ti -5.78 1.70 7.02; Ti 1.45 0.84 9.24; Ti 0.00 -1.68 9.24; Ti -1.46 0.84 9.24; Al 1.43 -0.83 -9.59; Al -1.43 -0.83 -9.59; Al 0.00 1.65 -9.59; Ti 2.89 -1.67 9.45; Ti 0.00 3.34 9.45; Ti -2.89 -1.67 9.45; Sc 2.89 1.67 -9.57; Sc -2.89 1.67 -9.57; Sc 0.00 -3.34 -9.57; Ti 4.32 0.84 9.24; Ti 2.89 3.32 9.24; Ti -2.89 3.32 9.24; Ti -1.44 -4.17 9.24; Ti -4.33 0.84 9.24; Al 4.35 -0.83 -9.59; Al 2.89 -3.36 -9.59; Al -4.35 -0.83 -9.59; Al 5.78 1.65 -9.59; Sc 0.00 0.00 11.75; Ti -7.24 0.84 9.24; Al 2.89 0.05 11.63; Al 1.49 2.47 11.63; Al 1.40 -2.53 11.63; Al -1.49 2.47 11.63; Al -1.40 -2.53 11.63; Al -2.89 0.05 11.63; Al 7.21 -0.83 -9.59; Al -7.21 -0.83 -9.59; Al 4.29 2.47 11.63; Al -4.29 2.47 11.63; Sc 5.78 0.00 11.75; Sc -5.78 0.00 11.75; Al -8.67 0.05 11.63"}, "run_times": ["relaxations with the learned potential PET-MAD, which propose the guest's sites, 3 runs (108 to 120 atoms): 47 to 78 s each on 16 vCPUs (AMD EPYC).", "r²SCAN relaxation, 12 runs (108 to 120 atoms): 35 to 1,161 s each on 8 vCPUs (AMD EPYC, Intel Xeon).", "r²SCAN single point, with a search for lower electronic states, in the DFT code, 5 runs (108 to 120 atoms): 219 to 861 s each on 8 vCPUs (AMD EPYC, Intel Xeon).", "PBEsol stresses of the perfect crystal, for its lattice, in the DFT code (4 atoms): 5 s on 16 vCPUs (AMD EPYC).", "PBEsol single point, with a search for lower electronic states, in the DFT code, 4 runs (108 to 120 atoms): 105 to 501 s each on 8 vCPUs (AMD EPYC, Intel Xeon).", "RPBE stresses of the perfect crystal, for its lattice, in the DFT code (4 atoms): 5 s on 16 vCPUs (AMD EPYC).", "RPBE single point, with a search for lower electronic states, in the DFT code, 4 runs (108 to 120 atoms): 70 to 312 s each on 8 vCPUs (AMD EPYC).", "r²SCAN single point, with a search for lower electronic states, in the DFT code (120 atoms): 1,505 s on 16 vCPUs (AMD EPYC).", "r²SCAN single point, with a search for lower electronic states, in the DFT code, 2 runs (120 atoms): 82 to 110 s each on one H200.", "PBEsol single point, with a search for lower electronic states, in the DFT code, 3 runs (120 atoms): 37 to 39 s each on one H200.", "RPBE single point, with a search for lower electronic states, in the DFT code, 3 runs (120 atoms): 37 to 43 s each on one H200."]}